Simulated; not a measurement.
{"formula": "BaPtGeO6", "space_group": "P312", "property": "magnetic ordering temperature, exchange couplings and magnons", "method": {"name": "r²SCAN fit to collinear orders' energies, with a classical Monte Carlo", "program": "The DFT code and UppASD 6.0.2", "known_error": "On insulators in our tests, it came within a quarter of the measured ordering temperature for 8 of 17, and was mostly too high."}, "notes": ["The couplings are from the energies of collinear orders, with the relaxed crystal held. 16 runs were made, in cells of up to 36 atoms. The k-meshes have 36 to 80 points.", "The magnons are from linear spin-wave theory without anisotropy.", "The Curie–Weiss temperature is much rougher than an ordering temperature, and can have the wrong sign where couplings compete.", "A coupling's neighbours are the number of such pairs that an atom of its first site has, on average.", "With the same couplings, quantum spins S would have mean-field and Curie–Weiss temperatures (S + 1)/S times as large as these classical ones.", "The values leave out spin–orbit coupling.", "The remaining notes are on the crystal's structure and ground state.", "The magnetic orders were compared without spin–orbit coupling, which is strong on Pt, and can change which is lowest.", "r²SCAN can choose the wrong magnetic order, or give one to a crystal that really has none."], "caution": "Some of these results are doubtful; see the notes after them.", "values": {"neel_temperature_K": 69, "mean_field_temperature_K": 93, "curie_weiss_temperature_K": 66, "model_keeps_the_order": true, "magnon_bandwidth_meV": 34, "fastest_magnon_speed_km_per_s": 5.1, "slowest_magnon_speed_km_per_s": 3.1, "mean_spins_with_what_they_induce_μB": {"Pt": 2.0}, "chief_couplings": [{"pair": "Pt–Pt", "distance_Å": 5.12, "neighbours": 6, "spins": "parallel", "J_meV": 3.43}, {"pair": "Pt–Pt", "distance_Å": 7.75, "neighbours": 6, "spins": "opposed", "J_meV": -0.59}]}, "structure": {"cell": {"a": 5.116, "c": 5.823}, "sites": [["Ba", "1a", 0, 0, 0], ["Pt", "1d", "1/3", "2/3", 0.5], ["Ge", "1f", "2/3", "1/3", 0.5], ["O", "6l", 0.3864, 0.0074, 0.6849]], "relaxed_in": "r²SCAN", "starting_structure": "a calculated one from the Alexandria database"}, "ground_state": {"method": "r²SCAN", "program": "dft", "energy_above_hull_meV_per_atom": 101, "magnetic_order": "antiferromagnetic"}, "notes_on_the_results": {"notes": ["They are fitted to E = −Σ J e·e over pairs of unit vectors, so a positive J favours parallel spins. There are 5 couplings, out to 8.9 Å, which take in those of longer bonds. Of the couplings, 3 are too small to tell from none, and taken as none. The fit misses the energies by 0.61 meV per spin, where those energies span 17 meV per spin. So large a misfit could hide weak couplings that matter, so the results are rough.", "All of one atom's couplings add up to: Pt +24.1 meV. In such a sum each counts as positive where it favours this order. In the model, parallel spins lie 3.5 meV per spin above this order, with the structure held.", "In the model this order is stable against every small turn, so no spiral, canting or other order lies lower.", "The remaining notes are on the crystal's structure and ground state.", "Without a U, the gap in r²SCAN of a compound with moments on an open d shell can be several times too narrow.", "By the formula's charges, its Pt has four 5d electrons, and in an octahedron spin–orbit coupling usually leaves such an ion with no moment (J = 0). So the real crystal may well have no moments on Pt, and no order of them. In our tests K₂OsBr₆ and Ba₂YIrO₆ kept their moments even with the coupling, though both are really non-magnetic (Warzanowski et al., doi:10.1103/PhysRevB.108.125120, 2023; and Hammerath et al., arXiv:1707.06027, 2017)."]}, "run_times": {"this_property": ["r²SCAN single point, 2 runs (18 atoms, 75 k-points, spin-polarised): 22 to 23 s each on 4 vCPUs (AMD EPYC).", "r²SCAN single point, 14 runs (spin-polarised): from 12 s (18 atoms, 72 k-points) to 32 s (36 atoms, 36 k-points) on 16 vCPUs (AMD EPYC), summing to 5.4 min.", "UppASD, classical Heisenberg Monte Carlo temperature scan with the model's ground state and spin waves (2 spins and 12 couplings per cell, supercells of some thousands of spins): 26 s on 16 vCPUs (AMD EPYC).", "Together these used 96 vCPU-minutes."]}}